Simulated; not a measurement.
{"formula": "NaOsO3", "space_group": "Pnma", "property": "the elastic constants, and the bulk, shear and Young's moduli", "method": {"name": "small strains, starting from the crystal as relaxed in revTPSS", "program": "VASP 6.6.1", "run_in": "revTPSS", "as_run": ["VASP strained the relaxed crystal, in revTPSS."], "in_general": "The cell is strained slightly along each independent direction, its atoms are relaxed, and the elastic constants are read from the stresses, in the ground state's own method and magnetic order. The moduli are Hill's means for a dense polycrystal at 0 K. They say how a perfect crystal gives at first, and nothing of when it yields or breaks. Our DFT code, VASP or ABINIT gives the forces and stresses, and our own scripts fit the constants to them. Outside our DFT code they also relax the atoms, and they correct VASP's stress for its cutoff."}, "notes": ["VASP strained the relaxed crystal, in revTPSS."], "values": {"bulk_modulus_in_GPa": 154, "shear_modulus_in_GPa": 91, "Young's_modulus_in_GPa": 229}, "structure": {"cell": {"a": 5.399, "b": 7.595, "c": 5.348}, "sites": [["Na", "4c", 0.0365, 0.25, 0.4906], ["Os", "4a", 0, 0, 0], ["O", "4c", 0.4903, 0.25, 0.5815], ["O", "8d", 0.2105, 0.5412, 0.7093]], "relaxed_in": "revTPSS", "starting_structure": "a calculated one from the Materials Project"}, "notes_on_the_results": {"notes": ["Elastic constants in GPa (atoms relaxed under strains of about 1%, x along a and y in the plane of a and b): C₁₁ = 275, C₁₂ = 65.2, C₁₃ = 139, C₂₂ = 354, C₂₃ = 50.3, C₃₃ = 249, C₄₄ = 66.6, C₅₅ = 146, C₆₆ = 71.7.", "A polycrystal, by Hill's mean: bulk modulus 154 GPa, shear modulus 91.5 GPa, Young's modulus 229 GPa, Poisson's ratio 0.25."]}, "run_times": {"this_calculation": ["The learned potential PET-OMat, finite-difference Hessian to precondition DFT's relaxation, 7 runs (20 atoms): 12 to 13 s each on 4 vCPUs (AMD EPYC), summing to 89 s.", "VASP, revTPSS relaxation in a fixed cell for the elastic constants, 7 runs (20 atoms, 968 k-points, spin-polarised): from 53 min (4 steps) to 3.4 h (6 steps) on 32 vCPUs, summing to 18 h.", "VASP, revTPSS single point for the elastic constants (20 atoms, 968 k-points, spin-polarised): 29 min on 32 vCPUs (AMD EPYC).", "Together these used 577 vCPU-hours."]}}